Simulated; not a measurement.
{"formula": "Fe2AlB2", "space_group": "Cmmm", "property": "Bader charges", "method": {"name": "r²SCAN, with Bader's analysis of the density", "program": "our DFT code", "known_error": "In our tests on over 100 crystals, our DFT code's and VASP's mean charges of an element differed by 0.01 e in the median, and by about 0.3 e at most, in perchlorates, where our DFT code's match a calculation with all the electrons."}, "notes": ["A Bader charge is not an oxidation state: in a salt it's usually smaller, and in an alloy it also counts how the atoms share the space.", "Our own script averages the atoms' charges, and gives any maximum of the density on a bond between two like atoms of a non-metal or metalloid to those atoms.", "Electrons between the atoms, as in an electride, count as an atom's unless the density has a maximum there.", "The remaining notes are on the crystal's structure and ground state.", "r²SCAN can give a metal moments that are too large, or that the real one lacks, and can choose the wrong order."], "values": {"mean_charges_e": {"Fe": -0.13, "Al": 1.88, "B": -0.82}, "mean_basin_volumes_Å3": {"Fe": 11.5, "Al": 6.0, "B": 8.2}}, "structure": {"cell": {"a": 2.89, "b": 10.94, "c": 2.864}, "sites": [["Fe", "4i", 0, 0.1472, 0], ["Al", "2c", 0.5, 0, 0.5], ["B", "4j", 0, 0.2943, 0.5]], "relaxed_in": "r²SCAN", "starting_structure": "a measured one from the Crystallography Open Database"}, "ground_state": {"method": "r²SCAN", "program": "our DFT code", "energy_above_hull_meV_per_atom": 0, "magnetic_order": "ferromagnetic"}, "run_times": {"this_property": ["Our DFT code, r²SCAN single point with Bader charges (5 atoms, 2,304 k-points, spin-polarised): 50 s on 4 vCPUs (AMD EPYC)."]}}